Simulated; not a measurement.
{"fragment": "MoOCl4", "formula": "MoOCl4", "covered_by": "CH3*, 8 in the cell, or 6.5 a nm²", "face": "tetragonal MoSi₂(112)", "about": "Part of a network of reactions for the thermal atomic layer deposition of MoSi2 on itself. The slab was cut from the crystal at rev-vdW-DF2's lattice (a = 3.215, c = 7.867 Å), and is 8.3 Å thick, with its lowest 57% of atoms held and Si outermost. In rev-vdW-DF2 it had the lowest surface energy of 19 endings of 9 low-index faces that aren't polar, each in its smallest cell, at chemical potentials midway between those of the film's equilibria with its two neighbouring solids. In rev-vdW-DF2's tests of this slab with Cl, CO and an adatom, a finer k-mesh than the energies' moved an energy of adsorption by up to 0.02 eV (1.8%), a wider cell (where the site was the same) by 0.03 eV (2.3%), and more held layers by 0.09 eV (7.4%), where the percentages are of those energies' mean size. Its outer atoms shift off their symmetric places, in patterns that lie within 0.02 eV a cell of one another. The film is taken to be this form of the crystal, though it may grow in another, or be amorphous.", "method": "Plane-wave PAW DFT in our DFT code. rev-vdW-DF2 made the structures and vibrations, from starts that learned potentials proposed, and r²SCAN+rVV10, optB88-vdW and RPBE are single points on those structures. optB88-vdW is close kin to rev-vdW-DF2, so their agreement shows little. RPBE has no dispersion, so it binds large fragments too weakly, to the slab and to each other. A star marks what is adsorbed. Energies are electronic, with no zero-point energy unless they say so. PET-MAD ran with D3 dispersion. The slab is Mo24Si60, with its lowest 48 atoms held, in a cell of 1.24 nm² by 27.5 Å, with a dipole correction. Its k-mesh is 2×2 shifted for structures and 3×3 for energies, which are extrapolated from a Gaussian smearing of 0.2 eV. Each energy had a search for lower electronic states. rev-vdW-DF2's also tested for a magnet, and the other methods have spin only where it found one. In a bond or a structure the slab's atoms are marked (s) and the layer's (l), and z is from the slab's highest atom under the layer alone. Atoms count as bonded within 1.22 times the sum of their covalent radii plus 0.1 Å, and hollows of different stacking aren't told apart. Wavenumbers are with the slab held still, so by the reduced mass the stretch of a bond to one of its atoms is too low, by up to about half where that atom is much the lighter. The layer is held still too, so the stretch of a heavy atom's bond to one of its light atoms can be several times too low. The layer's copies are spectators, and whatever the equation names is added to them. Every structure has that same count, which stay whole on the slab but are arranged anew, and its energy is taken against the layer alone, as its own search arranged it, which needn't be the lowest way. What is added can squeeze the spectators into the rest of a small cell, which can cost more than on a wide face at this coverage. Only a metal atom that is added, bare or in a complex, may bond to spectators, and not if one of its ligands is their like. Any other bond to one counts as another species, and so as another step. Whether such a layer would form, or last at a process's temperature, isn't tested here.", "the_layer_alone_in_rev-vdW-DF2": {"copies_by_their_bonds": {"C to 1 Si": 7, "C to 1 Mo and 1 Si; H to 1 Mo": 1}, "it_rebuilds_the_face": "It moves atoms of the slab by up to about 1.2 Å."}, "known_errors": ["Against 9 binding energies of H, O and small molecules on Ru, Rh and Ir, derived from measurements, the mean absolute error was 0.33 eV (29% of the mean size) in rev-vdW-DF2, 0.49 (43%) in r²SCAN+rVV10, 0.33 (29%) in optB88-vdW and 0.29 (25%) in RPBE. In rev-vdW-DF2, all of them were too strong. RPBE's error is mostly that of NH₃ and two alkanes, which it binds too weakly or not at all. In rev-vdW-DF2, 7 differences between them of over 0.2 eV (0.61 on average) were 25% off, and 100% had the right sign. So rev-vdW-DF2 missed our pass mark (0.2 eV and 25%, with differences under 50% off and 85% right in sign). Trends between faces are barely tested. No measured case had a halogen, a precursor or a large ligand, or was on Mo or a compound.", "In all 26 whole reactions that were checked against tabulated enthalpies (of metal halides, carbonyls and RuO₄), all four methods put the way from the gaseous precursor to the film too far uphill, by a mean 1.6 to 1.9 eV a molecule (47% to 57% of the mean size). Their spread doesn't show this error, and how it's shared among the steps is unknown.", "That check is of clean faces. Among spectators only two values were checked, water's binding among O on Ru and CO's barrier to burning among O on Rh (with 0.44 of a layer, against the measured 0.5), and the mean absolute error was 0.18 eV (20% of the mean size) in rev-vdW-DF2, 0.33 (37%) in r²SCAN+rVV10, 0.18 (21%) in optB88-vdW and 0.27 (30%) in RPBE. These are too few for a pass.", "A lower arrangement may exist. A fragment that is no step's reactant has seldom had such a start.", "Of 161 random states and tops on covered faces, a search twice as long from another seed found one lower by over 0.1 eV for 29 (18%), by 1.12 eV at most, and only a higher one for 25. It found one for 1 of the 2 that had none.", "In 14 random cases with no spin in the narrower cells, VASP's r²SCAN+rVV10 gave the saddles' heights over their two ends within 0.008 eV of this program's on average (1.0% of their mean size), and 0.04 eV at worst."], "search": "The learned potential PET-MAD relaxed 112 starts, and then 112 changes to the lowest. The starts brought the free molecule down onto the layer or into a hole in it, or took its poses from the clean face, so a lower form may lie behind a barrier. Some were set aside, as one of the slab's atoms left its site (14 starts); it broke up (3 starts). Another learned potential relaxed the lowest again. DFT relaxed 6 of the proposed structures.", "reaction": "MoOCl4(g) → MoOCl4*", "its_energy_eV": {"covered": {"rev-vdW-DF2": -1.51, "r²SCAN+rVV10": -1.8, "optB88-vdW": -1.71, "RPBE": 1.66, "range": "3.46 eV, 207% of their mean size (0.29 eV without RPBE)", "signs": "differ, but only by RPBE's"}, "clean": {"rev-vdW-DF2": -2.91, "r²SCAN+rVV10": -3.27, "optB88-vdW": -2.97, "RPBE": -1.55}}, "rise_from_the_clean_face_eV": {"rev-vdW-DF2": 1.4, "r²SCAN+rVV10": 1.47, "optB88-vdW": 1.25, "RPBE": 3.21, "range": "1.96 eV, 107% of their mean size (0.22 eV without RPBE)", "signs": "agree"}, "in_rev-vdW-DF2": {"bonded": "Mo to 1 Mo and 2 Si; Cl to 1 Si (×2); O to 1 Mo and 1 Si", "bonded_on_the_clean_face": "Mo to 1 Mo and 1 Si; Cl to 1 Si (×3)", "bonds_to_the_slab_Å": {"Mo1–Si(s)": [2.4, 2.7], "Mo1–Mo(s)": [2.72], "Cl3–Si(s)": [2.65], "Cl4–Si(s)": [2.21], "O6–Si(s)": [1.67], "O6–Mo(s)": [2.12]}, "own_bonds_Å": {"Mo1–Cl2": 2.33, "Mo1–Cl3": 2.5, "Mo1–Cl4": 2.58, "Mo1–Cl5": 2.4, "Mo1–O6": 2.09}, "bader_charge_e": -2.37, "bader_charges_e": {"Mo1": 1.27, "Cl2": -0.5, "Cl3": -0.56, "Cl4": -0.65, "Cl5": -0.54, "O6": -1.38}, "work_function_eV": {"the_layer_alone": 4.03, "with_it": 5.18}, "to_the_nearest_spectators_Å": ["Cl2–H(l) 2.54", "Cl5–H(l) 2.61", "Cl3–H(l) 2.65"], "structure_Å": "Mo1 0.00 0.00 1.08; Cl2 0.68 -2.07 1.90; Cl3 1.86 1.09 2.34; Cl4 -0.79 2.46 1.05; Cl5 -1.32 0.21 3.08; O6 -1.64 -0.99 0.23; Mo(s) -0.76 -0.18 -1.53; Si(s) 1.60 -1.16 -0.76; Si(s) 1.46 1.34 -0.27; Si(s) -1.79 2.13 -0.89; Si(s) -2.63 -2.33 0.33; H(l) 3.20 -2.44 1.98; H(l) -2.80 -1.92 2.78; H(l) 4.22 1.24 1.15"}, "doubts": ["Some of these results are doubtful; see the notes after them."], "notes_on_the_results": {"doubts": ["MoOCl4*, with the layer, moves an atom of the slab by about 1.04 Å, so it doesn't simply lie on the face as that was cut.", "In rev-vdW-DF2 1 of 6 starts of MoOCl4* didn't stay as they were. The lowest of those became MoOCl3* + Cl*, 0.30 eV below the given state, which may be short-lived.", "MoOCl4* on the clean face moves distant atoms of the slab by up to 0.46 Å, so its energy may include a change of the face itself.", "On PET-MAD 17 of 64 starts of MoOCl4* on the clean face broke up, so it may split as it lands. Its state is only the lowest that stayed whole."]}, "run_times": ["a search for a fragment's layers with the learned potential PET-MAD (156 atoms): 6,639 s on 16 vCPUs (AMD EPYC).", "anneals by molecular dynamics, and relaxations with a learned potential, and not DFT (116 atoms): 93 s on one shared H100.", "relaxations with a learned potential, and not DFT, 2 runs (116 to 122 atoms): 1 to 2 s each on one shared H100.", "rev-vdW-DF2 relaxation of a slab in our DFT code, 11 runs (116 to 122 atoms): 142 to 995 s each on 16 vCPUs (AMD EPYC, Intel Xeon).", "rev-vdW-DF2 single point on a slab in our DFT code, with a search for lower electronic states, 6 runs (116 to 122 atoms): 44 to 711 s each on 16 vCPUs (AMD EPYC, Intel Xeon).", "a search for a fragment's poses with the learned potential PET-MAD (90 atoms): 503 s on 16 vCPUs (AMD EPYC).", "a search for a fragment's poses among spectators with the learned potential PET-MAD (122 atoms): 2,846 s on 16 vCPUs (Intel Xeon).", "r²SCAN+rVV10 single point on a slab in our DFT code, with a search for lower electronic states, 3 runs (116 to 122 atoms): 89 to 151 s each on 16 vCPUs (AMD EPYC).", "optB88-vdW single point on a slab in our DFT code, with a search for lower electronic states, 3 runs (116 to 122 atoms): 40 to 116 s each on 16 vCPUs (AMD EPYC, Intel Xeon).", "RPBE single point on a slab in our DFT code, with a search for lower electronic states, 3 runs (116 to 122 atoms): 37 to 132 s each on 16 vCPUs (AMD EPYC, Intel Xeon).", "rev-vdW-DF2 force constants of an adsorbate by finite differences in our DFT code (122 atoms): 870 s on 16 vCPUs (Intel Xeon).", "rev-vdW-DF2 relaxation with a molecule's height held in our DFT code, with the learned potential PET-MAD choosing the steps, 2 runs (122 atoms): 379 to 480 s each on 16 vCPUs (AMD EPYC).", "rev-vdW-DF2 single point on a slab in our DFT code, with a search for lower electronic states (122 atoms): 216 s on 32 vCPUs (AMD EPYC).", "r²SCAN+rVV10 single point on a slab in our DFT code, with a search for lower electronic states (122 atoms): 695 s on 32 vCPUs (Intel Xeon).", "optB88-vdW single point on a slab in our DFT code, with a search for lower electronic states (122 atoms): 150 s on 32 vCPUs (AMD EPYC).", "RPBE single point on a slab in our DFT code, with a search for lower electronic states (122 atoms): 128 s on 32 vCPUs (AMD EPYC)."]}